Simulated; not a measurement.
{"formula": "ZrTi3Ni12", "space_group": "P4/mmm", "property": "plasma frequency and Fermi velocity", "method": {"name": "r²SCAN", "program": "The DFT code and BoltzTraP2 26.3.1", "known_error": "In our tests on 28 metals, its plasma frequencies missed the measured ones by 13% in the median and were mostly too high, most of all in the magnets Fe and FeSn, at 1.7 and 2.6 times the measured."}, "notes": ["BoltzTraP2 interpolated the bands from 1755 irreducible k-points. The sums over the Fermi surface are at 300 K, without spin–orbit coupling. The plasma frequency is Drude's, unscreened. All electrons are taken to have one mean free path λ, which isn't calculated. Correlations that make electrons heavier are left out."], "structure": {"cell": {"a": 3.614, "c": 14.397}, "sites": [["Zr", "1a", 0, 0, 0], ["Ti", "1b", 0, 0, 0.5], ["Ti", "2g", 0, 0, 0.2548], ["Ni", "1c", 0.5, 0.5, 0], ["Ni", "1d", 0.5, 0.5, 0.5], ["Ni", "2h", 0.5, 0.5, 0.2549], ["Ni", "4i", 0, 0.5, 0.133], ["Ni", "4i", 0, 0.5, 0.3774]], "relaxed_in": "r²SCAN", "starting_structure": "a calculated one from the Alexandria database"}, "values": {"plasma_frequency_eV": 2.29, "rms_fermi_velocity_1e5_m_per_s": 3.57, "resistivity_times_mean_free_path_1e-16_ohm_m2": 45.3, "lowest_plasma_frequency_eV": 1.81, "highest_plasma_frequency_eV": 2.5, "resistivity_times_mean_free_path_along_best_axis_1e-16_ohm_m2": 38.1, "resistivity_times_mean_free_path_along_worst_axis_1e-16_ohm_m2": 72.6}, "ground_state": {"method": "r²SCAN", "program": "dft", "energy_above_hull_meV_per_atom": 31, "magnetic_order": "none"}, "notes_on_the_results": {"notes": ["The plasma frequency is 2.50 eV in the ab plane and 1.81 along c, with a root mean square of 2.29. On their own k-mesh, these sums have 0.19 states per eV and atom at the Fermi level.", "The resistivity times λ is 38.1 × 10⁻¹⁶ Ω m² in the ab plane and 72.6 along c, with a harmonic mean of 45.3."]}, "run_times": {"this_property": ["r²SCAN single point with band energies, 12 runs (16 atoms, 256 k-points): from 15 s (bands at 56 k-points) to 78 s (bands at 320 k-points) on 16 vCPUs (Intel Xeon), summing to 10 min.", "BoltzTraP2, band interpolation and Boltzmann transport, 5 runs (16 atoms, 11 bands): from 13 s (56 irreducible k-points) to 32 s (1,755 irreducible k-points) on 4 vCPUs (Intel Xeon), summing to 85 s.", "Together these used 2.8 vCPU-hours."]}}